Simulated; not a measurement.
{"fragment": "COOH", "formula": "CHO2", "face": "Ru(10-11)", "about": "Part of a network of reactions for the thermal atomic layer deposition of Ru on itself. The slab was cut from the crystal at rev-vdW-DF2's lattice (a = 2.711, c = 4.276 Å), and is 6.5 Å thick, with its lowest 50% of atoms held. In rev-vdW-DF2 its surface energy is 10% above that of the lowest face that was tried, (0001). In rev-vdW-DF2's tests of this slab with Cl, CO and an adatom, a finer k-mesh than the energies' moved an energy of adsorption by up to 0.02 eV (1.0%), a wider cell (where the site was the same) by 0.008 eV (0.4%), and more held layers by 0.09 eV (4.8%), where the percentages are of those energies' mean size.", "method": "Plane-wave PAW DFT. rev-vdW-DF2 made the structures and vibrations, from starts that learned potentials proposed, and r²SCAN+rVV10, optB88-vdW and RPBE are single points on those structures. optB88-vdW is close kin to rev-vdW-DF2, so their agreement shows little, and RPBE has no dispersion, so it binds large fragments too weakly. A star marks what is adsorbed. Each fragment is alone in its cell on a clean face, where a film that grows is crowded and rough. Energies are electronic, with no zero-point energy unless they say so. The slab is Ru56, with its lowest 28 atoms held, in a cell of 0.93 nm² by 22.5 Å, with a dipole correction. Its k-mesh is 2×2 shifted for structures and 3×3 for energies, which are extrapolated from a Gaussian smearing of 0.2 eV. Each energy had a search for lower electronic states. rev-vdW-DF2's also tested for a magnet, and the other methods have spin only where it found one. Free molecules and solids were relaxed in rev-vdW-DF2 too, in cells and meshes of their own, and each method has one cutoff for them and the slab. Atoms count as bonded within 1.22 times the sum of their covalent radii plus 0.1 Å, and hollows of different stacking aren't told apart. Wavenumbers are with the slab held still, so by the reduced mass the stretch of a bond to one of its atoms is too low, by up to about half where that atom is much the lighter.", "search": "The learned potential PET-MAD relaxed 112 starts, which were made by docking it at random sites. It then tried 64 changes to the lowest. Another learned potential relaxed 144 more starts. DFT relaxed 5 of the proposed structures.", "known_errors": ["Against 9 binding energies of H, O and small molecules on Ru, Rh and Ir, derived from measurements, the mean absolute error was 0.33 eV (29% of the mean size) in rev-vdW-DF2, 0.49 (43%) in r²SCAN+rVV10, 0.33 (29%) in optB88-vdW and 0.29 (25%) in RPBE. In rev-vdW-DF2, all of them were too strong. RPBE's error is mostly that of NH₃ and two alkanes, which it binds too weakly or not at all. In rev-vdW-DF2, 7 differences between them of over 0.2 eV (0.61 on average) were 25% off, and 100% had the right sign. So rev-vdW-DF2 missed our pass mark (0.2 eV and 25%, with differences under 50% off and 85% right in sign). Trends between faces are barely tested. No measured case had a halogen, a precursor or a large ligand, or was on Mo or a compound.", "A random 75 early fragments were searched again, about three times as hard and from another seed. In rev-vdW-DF2 that found a state over 0.1 eV lower (3% of a mean formation energy) in 6 of them, by at most 0.8 eV. The larger ones among them had had about 50 to 65 starts on PET-MAD, where later ones have 112."], "first_starts_that_became_something_else_on_PET-MAD": {"CO* + OH*": 8}, "formation_energy_eV": {"reaction": "2 H2O(g) + CH4(g) → COOH* + 3.5 H2(g)", "rev-vdW-DF2": 0.77, "r²SCAN+rVV10": 0.84, "optB88-vdW": 0.75, "RPBE": 1.81, "range": "1.06 eV, 102% of their mean size (0.09 eV without RPBE)", "signs": "agree"}, "in_rev-vdW-DF2": {"bonded": "O to 2 Ru; C to 2 Ru", "bonds_to_the_slab_Å": {"O1–Ru(s)": [2.12, 2.14], "C2–Ru(s)": [2.12, 2.15]}, "own_bonds_Å": {"O1–C2": 1.35, "C2–O3": 1.36, "O3–H4": 0.98}, "bader_charge_e": -0.62, "bader_charges_e": {"O1": -1.01, "C2": 0.87, "O3": -1.05, "H4": 0.57}, "work_function_eV": {"clean": 5.2, "with_it": 5.23}, "d_band_centre_of_the_bonded_atoms_when_clean_eV": -1.38, "largest_move_of_a_slab_atom_Å": 0.09, "wavenumbers_cm-1": "124 166 252 259 331 344 521 658 948 1124 1254 3563", "poses_and_their_eV_above_it_on_the_structures_mesh": [["O to 2 Ru; C to 2 Ru", 0.0], ["O to 2 Ru; C to 2 Ru", 0.11], ["O to 1 Ru; C to 1 Ru", 0.12], ["O to 1 Ru; C to 1 Ru", 0.23], ["O to 1 Ru; C to 1 Ru", 0.26]], "structure_Å": "O1 0.00 0.00 1.44; C2 0.02 -1.35 1.35; O3 0.10 -1.89 2.59; H4 0.17 -2.86 2.48; Ru(s) 1.21 0.52 -0.25; Ru(s) -1.52 0.54 0.07; Ru(s) 1.18 -2.17 -0.23; Ru(s) -1.47 -2.22 0.07"}, "run_times": ["a search for a fragment's poses with the learned potential PET-MAD (60 atoms): 838 s on 16 vCPUs (Intel Xeon).", "relaxations with a learned potential, and not DFT (60 atoms): 16 s on one shared H100.", "rev-vdW-DF2 relaxation of a slab, 6 runs (56 to 60 atoms): 27 to 168 s each on 16 vCPUs (AMD EPYC, Intel Xeon).", "rev-vdW-DF2 single point on a slab, with a search for lower electronic states, 3 runs (56 to 60 atoms): 19 to 218 s each on 16 vCPUs (AMD EPYC).", "r²SCAN+rVV10 single point on a slab, with a search for lower electronic states, 2 runs (56 to 60 atoms): 118 to 134 s each on 16 vCPUs (AMD EPYC).", "optB88-vdW single point on a slab, with a search for lower electronic states, 2 runs (56 to 60 atoms): 45 to 59 s each on 16 vCPUs (AMD EPYC).", "RPBE single point on a slab, with a search for lower electronic states, 2 runs (56 to 60 atoms): 36 to 65 s each on 16 vCPUs (AMD EPYC, Intel Xeon).", "rev-vdW-DF2 force constants of an adsorbate by finite differences in the DFT code (60 atoms): 909 s on 16 vCPUs (Intel Xeon)."]}